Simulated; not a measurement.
{"formula": "IrCu3", "space_group": "P4/nmm", "property": "plasma frequency and Fermi velocity", "method": {"name": "r²SCAN", "program": "The DFT code and BoltzTraP2 26.3.1", "known_error": "In our tests on 28 metals, its plasma frequencies missed the measured ones by 13% in the median and were mostly too high, most of all in the magnets Fe and FeSn, at 1.7 and 2.6 times the measured."}, "notes": ["BoltzTraP2 interpolated the bands from 507 irreducible k-points. The sums over the Fermi surface are at 300 K, without spin–orbit coupling. The plasma frequency is Drude's, unscreened. All electrons are taken to have one mean free path λ, which isn't calculated. Correlations that make electrons heavier are left out."], "structure": {"origin_choice": 2, "cell": {"a": 2.693, "c": 13.522}, "sites": [["Ir", "2c", 0.25, 0.25, 0.0674], ["Cu", "2c", 0.25, 0.25, 0.3227], ["Cu", "2c", 0.25, 0.25, 0.5595], ["Cu", "2c", 0.25, 0.25, 0.7962]], "relaxed_in": "r²SCAN", "starting_structure": "a calculated one from the Alexandria database"}, "values": {"plasma_frequency_eV": 5.66, "rms_fermi_velocity_1e5_m_per_s": 6.18, "resistivity_times_mean_free_path_1e-16_ohm_m2": 11.0, "lowest_plasma_frequency_eV": 4.74, "highest_plasma_frequency_eV": 6.07, "resistivity_times_mean_free_path_along_best_axis_1e-16_ohm_m2": 9.64, "resistivity_times_mean_free_path_along_worst_axis_1e-16_ohm_m2": 15.1}, "ground_state": {"method": "r²SCAN", "program": "dft", "energy_above_hull_meV_per_atom": 36, "magnetic_order": "none"}, "notes_on_the_results": {"notes": ["The plasma frequency is 6.07 eV in the ab plane and 4.74 along c, with a root mean square of 5.66. On their own k-mesh, these sums have 0.39 states per eV and atom at the Fermi level.", "The resistivity times λ is 9.64 × 10⁻¹⁶ Ω m² in the ab plane and 15.1 along c, with a harmonic mean of 11.0."]}, "run_times": {"this_property": ["r²SCAN single point with band energies, 2 runs (8 atoms, 400 k-points): 24 s (bands at 98 k-points) and 35 s (bands at 210 k-points) on 4 vCPUs (Intel Xeon).", "r²SCAN single point with band energies, 3 runs (8 atoms, 400 k-points): from 9 s (bands at 320 k-points) to 12 s (bands at 507 k-points) on 16 vCPUs (AMD EPYC), summing to 31 s.", "BoltzTraP2, band interpolation and Boltzmann transport, 3 runs (8 atoms, 10 bands): from 10 s (98 irreducible k-points) to 13 s (507 irreducible k-points) on 4 vCPUs (AMD EPYC), summing to 34 s.", "Together these used 14 vCPU-minutes."]}}